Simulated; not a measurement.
{"formula": "Zr5RuRh2", "space_group": "Pbam", "property": "optical response and colour of a metal", "method": {"name": "r²SCAN", "program": "dft", "known_error": "In our tests on 21 metals, its reflectance near 633 nm missed the measured one by 4 percentage points in the median, but by 19 to 28 in copper, TiN and AuAl₂, and in an earlier test by 38 in VN."}, "notes": ["The spectrum is that of independent particles, without local fields or spin–orbit coupling. The free electrons' damping isn't calculated, but taken as 0.1 eV. The transitions between bands are smeared by 0.1 eV, and their lifetimes, which would smooth peaks and dips, are left out.", "A reflectance is a flat surface's at normal incidence, and the colour is that of its mirror reflection in daylight. They and ε are means over polarisations. The film is free-standing and has that mean ε, and the sunlight is AM1.5G. The sphere is far smaller than the wavelength, and a value for a range is a mean over photon energy.", "The lowest plasmon is taken as the first energy at which ε₁ rises through zero with an ε₂ under 2, or under 5 if that zero is sharp. The strongest peak of energy loss can lie far higher. Over 8 eV ε₁ often grazes zero, so the plasmon can be many eV wide, and another zero could have counted. Its energy hasn't been tested against measurement."], "structure": {"cell": {"a": 5.709, "b": 11.432, "c": 4.582}, "sites": [["Zr", "2a", 0, 0, 0], ["Zr", "4g", 0.1501, 0.2664, 0], ["Zr", "4h", 0.1582, 0.62, 0.5], ["Ru", "2c", 0, 0.5, 0], ["Rh", "4h", 0.1604, 0.8868, 0.5]], "relaxed_in": "r²SCAN", "starting_structure": "a calculated one from the Alexandria database"}, "values": {"unscreened_plasma_energy_of_free_electrons_eV": 3.2, "least_unscreened_plasma_energy_over_polarisations_eV": 2.38, "polarisation_of_plasmon_and_onset": "along c", "lowest_plasmon_eV": 12.81, "interband_onset_eV": null, "reflectance_percent": {"450 nm": 53, "550 nm": 57, "633 nm": 62, "650 nm": 62}, "permittivity_at_633_nm": {"ε1": -5.0, "ε2": 26}, "interband_ε2": {"0.5 eV": 85, "0.75 eV": 63, "1 eV": 46, "1.25 eV": 43, "1.5 eV": 36, "2 eV": 25, "3 eV": 17, "5 eV": 12}, "plasmonic_quality_−ε1/ε2_at_633_nm": 0.2, "colour_CIELAB": {"L*": 80, "a*": 3, "b*": 4, "C*": 5}, "sunlight_absorbed_by_an_opaque_piece_percent": 38, "daylight_through_a_10_nm_film_percent": 21, "width_of_hyperbolic_range_eV": 0.0, "absorption_of_a_small_sphere_in_water_um2_per_um3": {"400 to 700 nm": 13, "700 to 1350 nm": 3.7}, "mean_interband_ε2_from_800_to_2500_nm": 52}, "ground_state": {"method": "r²SCAN", "program": "dft", "energy_above_hull_meV_per_atom": 80, "magnetic_order": "none"}, "notes_on_the_results": {"notes": ["The free electrons' plasma energy is 3.20 eV (3.4 along a, 2.4 along b and 3.7 along c). The plasmon is given for light polarised along c, where the crystal conducts best. That polarisation's ε₁ first rises through zero at 3.00 eV, but with an ε₂ of 15 that is too damped to count as a plasmon. The lowest zero that is sharp, or has little loss, is the plasmon at 12.81 eV.", "For light polarised along c, the ε₂ of the transitions between bands is already over 1 at 0.3 eV, the lowest energy that is looked at, so no onset is given. A clear window, in which it stays under 1 just above the plasmon, is looked for only where the plasmon lies under 5 eV.", "At 633 nm, depending on the polarisation, it reflects 61% along a, 58% along b and 65% along c, a contrast of 7 points.", "The absorption of a small sphere of it in water has no strong, clear peak between 0.5 and 5 eV, but rises to 44 μm² per μm³ by 5 eV. The sphere's plasmon needs ε₁ near −3.5 and a small ε₂.", "From 0.43 eV to 1.57 eV, ε₁ is negative for one polarisation and positive for another, and that is the widest of several such stretches. But to count as hyperbolic it has to be larger in size than ε₂ in both, and no such range is 0.05 eV wide. Within that stretch it comes nearest at 0.69 eV, where ε is −21 + 77i along a, 16 + 61i along b and −17 + 71i along c."]}, "run_times": {"this_property": ["r²SCAN single point with independent-particle optics (16 atoms, 210 k-points, 105-point k-mesh for the optics, 279 bands, k·p interpolation between the k-points): 6.8 min on 4 vCPUs (Intel Xeon)."]}}